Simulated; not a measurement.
{"material": "TiN(001) on BaF₂(111) (fluorite structure)", "family": "metal films on oxides and halides", "design": {"metal": "TiN(001)", "substrate": "BaF2(111)"}, "interface": "TiN(001) on BaF₂(111) (fluorite structure)", "metal_structure": "rock salt", "model": "A clean film on a clean face, at 0 K. It is strained to a common cell with at least six of its atoms to a layer, and never to a smaller one or a multiple of that, even where the two lattices match, so it usually meets the face at many different sites. The work of adhesion is the work to part them, or twice the metal's surface energy if that is less. The contact angle follows from it by the Young–Dupré equation.", "method": "r²SCAN+rVV10 with PAW at 450 eV, in the DFT code. The learned potential PET-MAD searched for the face's reconstruction and the film's placing, and DFT relaxed the lowest that it found, with the ceramic's lower half held and the film's outer layers rigid. There is no dipole correction. Each material's crystal and surface energy, and an insulator's band edges, were calculated once beforehand, and aren't among this design's timed runs.", "check_against_measurements": {"summary": "The work of adhesion was compared with published wetting, mostly read at second hand (Harding 1970, Ogino 1973, Li 1992, Gladkikh 2015, and others). Nearly all is of liquid drops, whose works were divided by 0.78, the median ratio of the liquids' measured tensions to the calculated surface energies. On 46 pairs, changes were 0.73 J/m² off, against 0.84 for predicting none, but changes of substrate alone were no better than predicting none, and Fe, Co and Ni on silica came out about 1 J/m² too low. So the least change is supported only for a change of metal. A single contact angle, fitted to all pairs, does better, at 0.60. Pairs that reacted in the laboratory were left out, though some are allowed here, such as Ti on MgO. The angle was not scored, and the height and the barrier are unchecked. Three pairs that were found later, on Y₂O₃ and BaTiO₃, were missed by 0.4 to 0.6 J/m², and leave those figures nearly as they are. Only 16 of the listed crystals were compared, so the rest are unchecked, as are films of Sb, Bi and compounds.", "properties": {"work of adhesion": {"bar": "missed, with an error in a change of 0.73 J/m² where at most 0.45 was allowed, and 73% of signs right where 80% were needed", "least_change_taken_as_resolved": "0.8 J/m²"}}, "failed": {"a work of adhesion's change between two substrates": "an error in a change of 0.68 J/m², against a bar of 0.45 and 0.60 for predicting no change"}}, "warnings": ["The film is perfectly ordered, and none of its elements is let gather at a face. Its contact angle is only formal."], "work_of_adhesion_J_per_m2": 0.55, "work_to_part_J_per_m2": 0.55, "work_to_part_before_sides_relax_J_per_m2": 0.95, "work_to_part_by_PET_MAD_J_per_m2": 0.48, "given_back_as_sides_relax_J_per_m2": {"film": 0.09, "ceramic": 0.31}, "contact_angle_degrees": 134, "metal_surface_energy_J_per_m2": 1.78, "ceramic_surface_energy_mean_of_both_faces_J_per_m2": 0.43, "first_layer_above_highest_ceramic_atom_angstrom": 2.05, "first_layer_to_nearest_ceramic_atom": {"N–F": {"least_angstrom": 2.76, "mean_angstrom": 2.94, "film_atoms": 9, "film_atoms_near_the_least": 8, "near_means_within_angstrom": 0.35}, "N–Ba": {"least_angstrom": 3.2, "mean_angstrom": 3.67, "film_atoms": 9, "film_atoms_near_the_least": 3, "near_means_within_angstrom": 0.35}, "Ti–F": {"least_angstrom": 2.05, "mean_angstrom": 2.99, "film_atoms": 9, "film_atoms_near_the_least": 4, "near_means_within_angstrom": 0.35}, "Ti–Ba": {"least_angstrom": 3.42, "mean_angstrom": 3.83, "film_atoms": 9, "film_atoms_near_the_least": 3, "near_means_within_angstrom": 0.35}}, "in_the_top_angstrom_of_a_cell_of_the_bare_face": "1 F and 1 Ba", "area_angstrom2": 82.2, "film_principal_strains": [0.0312, -0.0078], "angle_as_laid_between_film_shortest_in_plane_bond_and_face_shortest_repeat_degrees": 0.0, "k_mesh": [6, 2, 1], "electron_barrier_with_HSE06_edges_eV": 1.64, "ceramic_HSE06_gap_on_its_mesh_eV": 8.87, "barrier_range_over_the_middle_atoms_eV": 0.65, "barrier_definition": "The bulk's HSE06 conduction edge, lined up on the electrostatic potential at the slab's middle atoms, less the slab's r²SCAN+rVV10 Fermi level. The range is the span of those atoms' line-ups. That span is between single sites of a thin, relaxed slab, and isn't the mean's error. In 173 test designs the innermost atoms alone moved the mean by at most about 0.25 eV.", "bulk_HSE06_and_r2SCAN_edges_seconds_on_16_CPUs": 5, "structure_relaxed_by_PET_MAD": {"cell_angstrom": [[4.357, 0.0, 0.0], [2.178, 18.866, 0.0], [0.0, 0.0, 28.723]], "elements": ["F", "F", "F", "F", "F", "Ba", "Ba", "Ba", "Ba", "Ba", "F", "F", "F", "F", "F", "F", "F", "F", "F", "F", "Ba", "Ba", "Ba", "Ba", "Ba", "F", "F", "F", "F", "F", "F", "F", "F", "F", "F", "Ba", "Ba", "Ba", "Ba", "Ba", "F", "F", "F", "F", "F", "Ti", "Ti", "Ti", "Ti", "Ti", "Ti", "Ti", "Ti", "Ti", "N", "N", "N", "N", "N", "N", "N", "N", "N", "Ti", "Ti", "Ti", "Ti", "Ti", "Ti", "Ti", "Ti", "Ti", "N", "N", "N", "N", "N", "N", "N", "N", "N", "Ti", "Ti", "Ti", "Ti", "Ti", "Ti", "Ti", "Ti", "Ti", "N", "N", "N", "N", "N", "N", "N", "N", "N", "Ti", "Ti", "Ti", "Ti", "Ti", "Ti", "Ti", "Ti", "Ti", "N", "N", "N", "N", "N", "N", "N", "N", "N"], "positions_angstrom": [[2.184, 13.835, 5.5], [4.362, 17.608, 5.5], [4.362, 2.515, 5.5], [2.184, 6.288, 5.5], [4.362, 10.062, 5.5], [4.359, 12.577, 6.322], [2.18, 16.35, 6.322], [2.18, 1.257, 6.322], [4.359, 5.03, 6.322], [2.18, 8.804, 6.322], [2.184, 11.32, 7.232], [4.363, 15.093, 7.232], [0.006, 0.0, 7.232], [2.184, 3.774, 7.232], [4.363, 7.547, 7.232], [4.358, 12.578, 8.972], [2.18, 16.351, 8.972], [2.18, 1.259, 8.972], [4.358, 5.032, 8.972], [2.18, 8.805, 8.972], [2.178, 11.319, 9.886], [4.357, 15.092, 9.886], [0.0, 0.0, 9.886], [2.178, 3.773, 9.886], [4.357, 7.546, 9.886], [2.18, 13.902, 11.049], [4.36, 17.52, 10.903], [4.36, 2.512, 10.854], [2.181, 6.297, 10.88], [4.359, 10.076, 10.85], [2.177, 11.336, 12.597], [4.352, 15.067, 13.137], [2.18, 18.904, 12.483], [2.181, 3.658, 12.593], [4.36, 7.538, 12.653], [2.174, 13.641, 13.634], [4.36, 17.753, 13.526], [4.36, 2.459, 13.489], [2.179, 6.15, 13.429], [4.356, 9.983, 13.482], [4.354, 12.246, 14.695], [2.181, 17.884, 14.893], [2.179, 1.318, 14.72], [4.358, 4.936, 14.032], [2.178, 9.362, 14.773], [6.534, 22.316, 17.051], [8.712, 20.201, 16.856], [6.533, 18.058, 16.899], [6.534, 26.443, 17.058], [8.713, 24.364, 17.08], [6.533, 30.714, 16.882], [8.711, 28.531, 16.86], [6.535, 34.83, 17.072], [8.713, 32.769, 17.099], [6.534, 20.209, 16.82], [4.357, 18.055, 16.838], [8.712, 34.814, 16.873], [6.533, 24.382, 16.899], [8.712, 22.308, 16.833], [6.534, 28.554, 16.788], [8.712, 26.424, 16.866], [6.533, 32.79, 16.878], [8.712, 30.69, 16.804], [8.709, 22.242, 19.014], [6.532, 20.157, 18.972], [4.354, 18.112, 18.987], [8.71, 26.497, 19.02], [6.531, 24.374, 19.049], [8.709, 30.622, 18.975], [6.532, 28.593, 18.96], [8.71, 34.881, 19.032], [6.531, 32.727, 19.033], [6.533, 22.267, 19.005], [8.712, 20.177, 18.947], [6.533, 18.085, 18.975], [6.533, 26.477, 19.01], [8.712, 24.369, 19.024], [6.533, 30.657, 18.953], [8.711, 28.562, 18.95], [6.533, 34.853, 19.018], [8.712, 32.75, 19.031], [6.535, 22.274, 21.11], [8.713, 20.178, 21.11], [6.535, 18.082, 21.11], [6.535, 26.466, 21.11], [8.713, 24.37, 21.11], [6.535, 30.659, 21.11], [8.713, 28.562, 21.11], [6.535, 34.851, 21.11], [8.713, 32.755, 21.11], [6.535, 20.178, 21.11], [4.356, 18.082, 21.11], [8.713, 34.851, 21.11], [6.535, 24.37, 21.11], [8.713, 22.274, 21.11], [6.535, 28.562, 21.11], [8.713, 26.466, 21.11], [6.535, 32.755, 21.11], [8.713, 30.659, 21.11], [8.713, 22.274, 23.223], [6.535, 20.178, 23.223], [4.356, 18.082, 23.223], [8.713, 26.466, 23.223], [6.535, 24.37, 23.223], [8.713, 30.659, 23.223], [6.535, 28.562, 23.223], [8.713, 34.851, 23.223], [6.535, 32.755, 23.223], [6.535, 22.274, 23.223], [8.713, 20.178, 23.223], [6.535, 18.082, 23.223], [6.535, 26.466, 23.223], [8.713, 24.37, 23.223], [6.535, 30.659, 23.223], [8.713, 28.562, 23.223], [6.535, 34.851, 23.223], [8.713, 32.755, 23.223]]}, "structure_relaxed_by_DFT": {"cell_angstrom": [[4.357, 0.0, 0.0], [2.178, 18.866, 0.0], [0.0, 0.0, 28.723]], "elements": ["F", "F", "F", "F", "F", "Ba", "Ba", "Ba", "Ba", "Ba", "F", "F", "F", "F", "F", "F", "F", "F", "F", "F", "Ba", "Ba", "Ba", "Ba", "Ba", "F", "F", "F", "F", "F", "F", "F", "F", "F", "F", "Ba", "Ba", "Ba", "Ba", "Ba", "F", "F", "F", "F", "F", "Ti", "Ti", "Ti", "Ti", "Ti", "Ti", "Ti", "Ti", "Ti", "N", "N", "N", "N", "N", "N", "N", "N", "N", "Ti", "Ti", "Ti", "Ti", "Ti", "Ti", "Ti", "Ti", "Ti", "N", "N", "N", "N", "N", "N", "N", "N", "N", "Ti", "Ti", "Ti", "Ti", "Ti", "Ti", "Ti", "Ti", "Ti", "N", "N", "N", "N", "N", "N", "N", "N", "N", "Ti", "Ti", "Ti", "Ti", "Ti", "Ti", "Ti", "Ti", "Ti", "N", "N", "N", "N", "N", "N", "N", "N", "N"], "positions_angstrom": [[2.184, 13.835, 5.5], [4.362, 17.608, 5.5], [4.362, 2.515, 5.5], [2.184, 6.288, 5.5], [4.362, 10.062, 5.5], [4.359, 12.577, 6.322], [2.18, 16.35, 6.322], [2.18, 1.257, 6.322], [4.359, 5.03, 6.322], [2.18, 8.804, 6.322], [2.184, 11.32, 7.232], [4.363, 15.093, 7.232], [0.006, 0.0, 7.232], [2.184, 3.774, 7.232], [4.363, 7.547, 7.232], [4.358, 12.578, 8.972], [2.18, 16.351, 8.972], [2.18, 1.259, 8.972], [4.358, 5.032, 8.972], [2.18, 8.805, 8.972], [2.178, 11.319, 9.886], [4.357, 15.092, 9.886], [0.0, 0.0, 9.886], [2.178, 3.773, 9.886], [4.357, 7.546, 9.886], [2.178, 13.864, 10.921], [4.357, 17.552, 10.833], [4.357, 2.516, 10.794], [2.179, 6.306, 10.827], [4.357, 10.069, 10.798], [2.178, 11.35, 12.533], [4.357, 15.084, 12.838], [2.178, 18.936, 12.425], [2.178, 3.675, 12.547], [4.357, 7.574, 12.583], [2.178, 13.65, 13.597], [4.356, 17.763, 13.523], [4.356, 2.467, 13.512], [2.178, 6.207, 13.447], [4.356, 10.009, 13.512], [4.356, 12.344, 14.516], [2.177, 17.877, 14.786], [2.177, 1.323, 14.591], [4.356, 4.979, 13.888], [2.177, 9.285, 14.629], [6.534, 22.321, 16.962], [8.712, 20.196, 16.793], [6.533, 18.065, 16.824], [6.534, 26.448, 16.949], [8.712, 24.367, 16.992], [6.534, 30.721, 16.812], [8.712, 28.536, 16.78], [6.534, 34.842, 16.972], [8.712, 32.781, 17.002], [6.534, 20.213, 16.745], [4.355, 18.064, 16.759], [8.712, 34.828, 16.804], [6.533, 24.382, 16.82], [8.712, 22.309, 16.757], [6.534, 28.557, 16.692], [8.712, 26.427, 16.784], [6.533, 32.796, 16.807], [8.712, 30.697, 16.72], [8.711, 22.241, 18.927], [6.534, 20.16, 18.88], [4.355, 18.127, 18.902], [8.712, 26.511, 18.928], [6.534, 24.381, 18.961], [8.712, 30.622, 18.884], [6.534, 28.603, 18.858], [8.712, 34.898, 18.948], [6.533, 32.726, 18.945], [6.533, 22.27, 18.923], [8.712, 20.184, 18.876], [6.534, 18.096, 18.896], [6.533, 26.487, 18.913], [8.712, 24.377, 18.936], [6.533, 30.662, 18.877], [8.712, 28.57, 18.867], [6.533, 34.863, 18.924], [8.712, 32.759, 18.938], [6.534, 22.282, 21.027], [8.712, 20.185, 21.027], [6.534, 18.089, 21.027], [6.534, 26.474, 21.027], [8.712, 24.378, 21.027], [6.534, 30.666, 21.027], [8.712, 28.57, 21.027], [6.534, 34.859, 21.027], [8.712, 32.763, 21.027], [6.534, 20.185, 21.027], [4.355, 18.089, 21.027], [8.712, 34.859, 21.027], [6.534, 24.378, 21.027], [8.712, 22.282, 21.027], [6.534, 28.57, 21.027], [8.712, 26.474, 21.027], [6.534, 32.763, 21.027], [8.712, 30.666, 21.027], [8.712, 22.282, 23.139], [6.534, 20.185, 23.139], [4.355, 18.089, 23.139], [8.712, 26.474, 23.139], [6.534, 24.378, 23.139], [8.712, 30.666, 23.139], [6.534, 28.57, 23.139], [8.712, 34.859, 23.139], [6.534, 32.763, 23.139], [6.534, 22.282, 23.139], [8.712, 20.185, 23.139], [6.534, 18.089, 23.139], [6.534, 26.474, 23.139], [8.712, 24.378, 23.139], [6.534, 30.666, 23.139], [8.712, 28.57, 23.139], [6.534, 34.859, 23.139], [8.712, 32.763, 23.139]]}, "notes_on_the_results": {"warnings": ["The ceramic's top, from which the height is taken, is at its highest F, and 0.54 Å above the bare face's. Of the atoms in its outer 1 Å, 4 of 5 F have risen by 0.28 to 0.54 Å, 1 of 5 Ba has risen by 0.17 Å and 1 of 5 F has sunk by 0.36 Å. The rest have kept their heights within 0.1 Å."]}, "run_times": ["search of a film's placings with PET-MAD (117 atoms): 76 s on 16 vCPUs (AMD EPYC).", "r²SCAN+rVV10 relaxation of a slab, 5 runs (45 to 117 atoms): 29 to 505 s each on 16 vCPUs (AMD EPYC).", "r²SCAN+rVV10 levels of a slab (117 atoms): 116 s on 16 vCPUs (AMD EPYC)."]}